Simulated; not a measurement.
{"formula": "CuNbF6", "space_group": "R-3", "property": "electronic permittivity and Born charges", "method": {"name": "HSE06 perturbation theory, with the ions held, on the structure from r²SCAN", "program": "dft", "known_error": "In our tests of HSE06 on 19 crystals without moments, the electronic permittivity was typically 2% from the measured one, and at worst 35% too low."}, "notes": ["The indices and the reflectance, at normal incidence, hold well below the gap and above the vibrations, and the polarisability is by Clausius and Mossotti's relation. A single permittivity is a mean over directions, and the single index and the reflectance follow from the mean electronic permittivity. The principal indices are listed lowest first, and the birefringence is their spread.", "Tensors have x along a and y in the plane of a and b, and a Born tensor is that of the atom at its site's listed position, with a row for each direction of the field.", "The structure's stability wasn't tested in HSE06.", "The remaining notes are on the crystal's structure and ground state.", "r²SCAN puts Cu's and Ag's filled d levels too high, so such a compound's gap is typically 1 to 2 eV too narrow, and can close."], "caution": "Some of these results are doubtful; see the notes after them.", "values": {"electronic_permittivity": 3.5, "refractive_index": 1.87, "principal_refractive_indices": [1.843, 1.843, 1.924], "birefringence": 0.082, "reflectance_below_the_gap": 0.092, "electronic_polarisability_Å3_per_formula_unit": 11.9, "electronic_permittivity_tensor": [[3.4, 0, 0], [0, 3.4, 0], [0, 0, 3.7]], "born_charges_e": [{"site": "Cu", "mean": 1.09, "tensor": [[1.06, -0.16, 0], [0.16, 1.06, 0], [0, 0, 1.14]]}, {"site": "Nb", "mean": 6.0, "tensor": [[5.95, 0.16, 0], [-0.16, 5.95, 0], [0, 0, 6.11]]}, {"site": "F", "mean": -1.18, "tensor": [[-1.14, -0.51, 0.57], [-0.51, -1.19, 0.61], [0.57, 0.57, -1.21]]}]}, "structure": {"cell": {"a": 5.155, "c": 14.287}, "sites": [["Cu", "3a", 0, 0, 0], ["Nb", "3b", 0, 0, 0.5], ["F", "18f", 0.0191, 0.3756, 0.245]], "relaxed_in": "r²SCAN", "starting_structure": "a calculated one, made by putting other elements into a structure from the Materials Project or the Crystallography Open Database and relaxing it with the learned potential PET-OMat"}, "ground_state": {"method": "r²SCAN", "program": "dft", "energy_above_hull_meV_per_atom": 24, "magnetic_order": "none"}, "notes_on_the_results": {"notes": ["Where the gap without exact exchange is narrow or closed, as it is here, HSE06's electronic permittivity can be far off."]}, "run_times": {"this_property": ["HSE06 single point (8 atoms, 81 k-points): 8 s on 16 vCPUs (Intel Xeon).", "HSE06 DFPT permittivity and Born charges with their ground state (8 atoms, 81 k-points): 8.9 min on 16 vCPUs (Intel Xeon).", "Together these used 2.4 vCPU-hours."]}}